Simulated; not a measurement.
{"property": "core-level binding energies and their shifts (XPS)", "surface": "α-cristobalite SiO₂(101) with 4.9 single silanols per nm²", "species": "RuCp2 (bis(cyclopentadienyl)ruthenium), adsorbed whole. No atom of it is within bonding distance of the surface, and it has no ordinary hydrogen bond.", "structure_from": "r²SCAN+rVV10 in our DFT code relaxed it, after a search with a learned potential. It's the lowest structure found in which the adsorbate stays whole, and its reactions, which may lead lower, weren't searched for. In that functional it lies at -0.81 eV from the clean slab and the free adsorbate.", "series": ["Core levels after adsorption of compounds of Ru on α-cristobalite SiO₂(101) with 4.9 single silanols per nm², changing the ligands", "Core levels after adsorption of the compounds MCp2 on α-cristobalite SiO₂(101) with 4.9 single silanols per nm², changing the central atom M", "Core levels after adsorption of RuCp2 on hydroxylated crystalline oxides, changing the oxide", "Core levels after adsorption of RuCp2 on hydroxylated SiO₂, changing its form and face", "Core levels after adsorption of RuCp2 on the metals, nitrides and oxides that meet in selective deposition, changing the surface", "Core levels after adsorption of RuCp2 on α-cristobalite SiO₂(101), changing how the surface is ended"], "slab": "The slab was cut from the bulk crystal, with two sheets of tetrahedra. Its lowest layers are held at the bulk's places, and their cut bonds are capped with H. Its top was annealed with the learned potential PET-MAD-S 1.6, and r²SCAN+rVV10 then chose among several forms. Here its cell has 64 O, 32 Si, 26 H, Ru and 10 C in all, on 1.63 nm², which makes 0.61 of the added species per nm².", "definition": "A binding energy is the energy that takes one electron out of that atom's core shell, with the other electrons relaxed and the nuclei held, as in the main line of an X-ray photoelectron spectrum (XPS). It counts from the clean face's vacuum level, with the substrate's own lines held where they are on the clean face, as spectra are aligned in practice. A measured spectrum counts from the sample's Fermi level, and so lies several eV lower, so it's the distances between the lines here, the substrate's included, that compare with one. A shift is this line less the other, so that a positive one is a higher binding energy. Its initial-state part is the change in the depth of the shell's Kohn–Sham level without a hole, and its final-state part is the rest, which is negative where the hole is better screened. Satellites, multiplets and vibrations are left out.", "method": "Plane-wave PAW DFT in VASP 6.6.1, in r²SCAN, HSE06 and PBEsol, all on that one structure, with a cutoff of 450 eV, real-space projectors, Gaussian smearing of 0.05 eV, the Γ point, and the Coulomb kernel cut off across the vacuum. The PAW files are O, Si_GW, H, Ru and C. Each energy is the difference of two self-consistent total energies, with and without the hole (ΔSCF). The hole is spherical and has no spin, and the rest of the core is frozen. The runs have no spin. The electron leaves the slab. Our own classical correction turns the thin slab, with a hole in every cell, into a thick solid with one hole. It treats the hole as a charge in a layered dielectric (after Komsa and Pasquarello, Phys. Rev. Lett. 110, 095505, 2013), whose permittivity is the slab's own answer to a field in r²SCAN. With a hole the bands' fillings are held, with few or no empty bands, so VASP's warnings of too few bands and of their order are expected. The energy is minimised until a step gains under 3 meV, or for at most 16 steps (twice, if those still gain over 30), in PBEsol from the ground state's orbitals, and then in each other functional from the last one's. That aims at the state which grows out of the ground state, though where the hole pulls an empty level down, electrons can drift into it. Charges are Bader's, from critic2, and count the hole's own. They're only a rough guide to a shift, since a hole makes its atom's basin swell, and the border between two atoms of one element moves easily. So a species' gain of Bader electrons overstates what the hole draws from the slab, most of all where its atom is bonded to the surface. A bond here is a distance within about 0.4 Å of the sum of two covalent radii.", "scale": "The calculation gives only differences, so each functional is made to match one measured line of each element, which no shift depends on: Ru 3d5/2 at 280 eV from the Fermi level in ruthenium (as given by the X-Ray Data Booklet), with HSE06 made to match r²SCAN on RuCp2 gas instead; C 1s at 290.84 eV in CH4 gas (as given by Wang and Chong, 2025); O 1s at 539.9 eV in H2O gas (as given by Ozaki et al., 2016); Si 2p3/2 at 107.1 eV in SiH4 gas (our estimate from the 107.3 eV that Ozaki et al., 2016 give for Si 2p, which we take for the doublet's centre). ", "known_errors": "Our lab check was on OH, water and small molecules on oxides, half of them on TiO₂. r²SCAN missed 14 measured shifts between two lines of one element in one sample by 0.30 eV on average, or 11% of their mean size (HSE06 by 0.31 eV and PBEsol by 0.29 eV), and by 1.1 at most, and had the right sign in 14 of the 14 of 0.2 eV or more. It missed 4 distances between lines of unlike elements by 0.34 eV on average, or 0.16% (HSE06 by 0.26 eV and PBEsol by 0.53 eV), and by 0.5 at most. That met our own marks. It had no case like this one, with such a species on this sort of substrate, so these values' errors may be larger. A transition metal's own line in a compound is less sure: r²SCAN missed 6 measured shifts of Ti, Cr, Fe and Co between gases by 0.45 eV on average, or 18% (HSE06 by 0.30 eV). The scale of Ru is set in a metallic crystal, and carries over to other materials less well. On such scales r²SCAN's binding energies of gases were off from measurements by -0.1 to +0.1 eV for Sn, -1.2 to -0.3 eV for Ti, -1.1 to -0.3 eV for Cr, +0.3 to +0.4 eV for Fe and +0.2 to +0.9 eV for Co (at most 0.3%), and no other element was tested. A distance between such a line and another element's has that error too, and shifts between like compounds should be surer. On the molecules by which we chose the PAW files, r²SCAN's shifts differed on average from those of all-electron PySCF, whose whole core relaxes, by 0.34 eV for Ru (5%; 3 molecules; 0.07 eV in the final-state part alone), 0.05 eV for C (1%; 10 molecules; 0.03 eV in the final-state part alone), 0.03 eV for O (2%; 8 molecules; 0.05 eV in the final-state part alone) and 0.18 eV for Si (7%; 6 molecules; 0.11 eV in the final-state part alone). In tests on a few insulators and semiconductors, a line moved by 0.03 eV on average and 0.16 at most with the holes twice as far apart, at the same coverage (21 holes, in PBEsol); by 0.03 eV on average and 0.10 at most with a thicker slab (9 holes, in PBEsol); by 0.01 eV on average and 0.08 at most with a finer k-mesh (15 holes, in PBEsol); by 0.03 eV on average and 0.13 at most with a cutoff of 600 eV and exact projectors (9 holes, in r²SCAN). Between our thin slabs of one compound, the distance of the substrate's own lines from each other varies by up to about 0.4 eV (0.7 in SrTiO₃). No shift of a surface species from a free molecule was checked against measurements, and such a one also has the error of the face's vacuum level. The lines are for this coverage, and include the field of the species in the other cells. In three PBEsol tests outside metals, a quarter of the coverage moved a line by 0.14 to 0.37 eV, or 14 to 27% of the species' change to the vacuum level. A line also depends on its structure: bonds 0.02 Å shorter moved one molecule's Hf 4f by 0.22 eV.", "substrate": {"about": "Its own lines are of a hole on one atom near the clean slab's middle, which is only 4 Å under its outermost atoms, moved by their initial-state shifts to the mean of that element's atoms there.", "binding_energy_eV": {"Si 2p3/2": {"r²SCAN": 108.64, "HSE06": 108.69, "PBEsol": 108.4}, "O 1s": {"r²SCAN": 537.97, "HSE06": 537.95, "PBEsol": 537.94}}, "electronic_permittivity_in_the_slab's_middle_in_r²SCAN": 2.2, "change_of_the_vacuum_level_from_the_clean_face's_in_r²SCAN_eV": -0.49}, "lines": [{"line": "Ru 3d5/2", "atom": "Ru1", "which_is": "Ru in RuCp2 (which has no bond to the surface), bonded to 10 C", "atoms_like_it_with_itself": 1, "bond_lengths_ang": {"C": "2.17 to 2.20"}, "height_over_the_clean_face's_outermost_heavy_atom_ang": 2.4, "binding_energy_eV": {"r²SCAN": 285.95, "HSE06": 285.94, "PBEsol": 285.87}, "shifts": [{"from": "free RuCp2's Ru bonded to 10 C", "eV": {"r²SCAN": 0.18, "HSE06": 0.17, "PBEsol": 0.15}, "initial-state_part_in_r²SCAN_eV": 0.81, "final-state_part_in_r²SCAN_eV": -0.63}], "in_r²SCAN": {"bader_charge_without_and_with_the_hole_e": [0.56, 0.35], "species'_gain_of_bader_electrons_with_the_hole": 0.06, "correction_for_the_hole's_images_already_included_eV": 2.3}}, {"line": "C 1s", "atom": "C2", "which_is": "C in RuCp2 (which has no bond to the surface), bonded to H, 2 C and Ru", "atoms_like_it_with_itself": 10, "bond_lengths_ang": {"H": [1.08], "C": [1.43, 1.43], "Ru": [2.17]}, "height_over_the_clean_face's_outermost_heavy_atom_ang": 3.9, "binding_energy_eV": {"r²SCAN": 290.22, "HSE06": 290.29, "PBEsol": 290.32}, "shifts": [{"from": "free RuCp2's C bonded to H, 2 C and Ru", "eV": {"r²SCAN": 0.14, "HSE06": 0.12, "PBEsol": 0.11}, "initial-state_part_in_r²SCAN_eV": 0.68, "final-state_part_in_r²SCAN_eV": -0.54}], "in_r²SCAN": {"bader_charge_without_and_with_the_hole_e": [-0.14, -1.21], "species'_gain_of_bader_electrons_with_the_hole": 0.05, "range_of_the_like_atoms'_initial-state_shifts_from_this_one_eV": [-0.1, 0.07], "correction_for_the_hole's_images_already_included_eV": 2.36}}], "agreement_of_the_functionals": {"shifts_whose_sign_they_agree_on": 2, "shifts_whose_sign_they_disagree_on": 0, "their_mean_span": "0.03 eV, or 20% of the shifts' mean size"}, "structure": {"about": "In Å, with z along the outward normal. The atoms with lines are numbered, and the rest of the species and the slab's nearest atoms follow.", "cell_ang": [[12.857, 0.0, 0.0], [-2.052, 12.692, 0.0], [0.0, 0.0, 23.0]], "atoms": ["Ru1 0.00 0.00 0.00", "C2 1.51 -0.60 1.44", "C -2.00 0.73 0.47", "C -1.94 -0.67 0.73", "C -1.65 -1.33 -0.51", "C -1.53 -0.33 -1.52", "C -1.75 0.94 -0.92", "H -2.22 1.50 1.20", "H -2.08 -1.15 1.68", "H -1.52 -2.40 -0.65", "H -1.33 -0.52 -2.57", "H -1.78 1.89 -1.43", "C 1.52 0.82 1.34", "C 1.87 1.16 -0.01", "C 2.07 -0.05 -0.73", "C 1.85 -1.14 0.16", "H 1.28 -1.17 2.33", "H 1.31 1.52 2.13", "H 2.01 2.16 -0.39", "H 2.36 -0.14 -1.77", "H 1.92 -2.19 -0.09", "H 0.48 1.59 -1.98", "O -1.25 -4.15 -2.41", "O -0.90 0.92 -4.61", "H 4.40 1.35 -2.26", "O 1.45 -0.03 -4.22", "O 4.58 -1.14 -2.74", "H -4.13 -0.95 -1.76", "O -2.25 -2.53 -4.18", "O 0.68 2.12 -2.78", "O -3.39 0.88 -3.76", "O 0.33 -2.40 -3.74", "O 4.31 2.30 -2.33", "Si 0.61 1.36 -4.21", "Si -0.94 -3.41 -3.83", "Si -2.35 1.60 -4.75", "O -2.18 3.16 -4.36", "H -1.00 -5.08 -2.35", "H 0.72 4.49 -2.31", "H 5.44 -1.24 -2.32", "H -3.71 -4.29 -2.36", "Si 1.36 -1.58 -4.67", "O 2.83 -2.18 -4.46", "H -1.88 5.21 -2.47", "O -4.90 -0.76 -2.31"]}, "run_times": ["the ground state of a slab in VASP, in PBEsol and then r²SCAN and then HSE06, with its answer to a field (133 atoms): 1,793 s on 16 vCPUs (Intel Xeon).", "a core hole of a slab in VASP, in PBEsol and then r²SCAN and then HSE06, 2 runs (133 atoms): 782 to 1,074 s each on 16 vCPUs (AMD EPYC)."]}